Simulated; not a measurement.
{"formula": "CsFe2S3", "space_group": "Cmcm", "property": "magnetic ordering temperature, exchange couplings and magnons", "method": {"name": "r²SCAN linear response, with a classical Monte Carlo", "program": "The DFT code and UppASD 6.0.2", "known_error": "On insulators it came within a fifth of the measured ordering temperature for 10 of 16 in our first test, but within a quarter for only 3 of 11 in a second, where it gave 0.5 to 5 times the measured one."}, "notes": ["The spins are turned slightly, with all the electrons free to relax, and the energy is mapped on E = −Σ J e·e over pairs of unit vectors, so a positive J favours parallel spins.", "The response is on a k-mesh of 32 points, with 252 empty bands and a smearing of 0.05 eV.", "The Curie–Weiss temperature is much rougher than an ordering temperature, and can have the wrong sign where couplings compete.", "A coupling's neighbours are the number of such pairs that an atom of its first site has, on average.", "With the same couplings, quantum spins S would have mean-field and Curie–Weiss temperatures (S + 1)/S times as large as these classical ones.", "For Cr, Mn, Fe and Ni, r²SCAN's couplings are about 1.1 to 1.7 times too strong (judging by Alaei et al., arXiv:2504.15764). Classical spins order too low, which partly hides that in the temperature.", "The remaining notes are on the crystal's structure and ground state.", "Without a U, the gap in r²SCAN+rVV10 of a compound with moments on an open d shell can be several times too narrow.", "r²SCAN+rVV10 can choose the wrong magnetic order, or give one to a crystal that really has none."], "caution": "Some of these results are doubtful; see the notes after them.", "values": {"neel_temperature_K": null, "mean_field_temperature_K": 1910, "curie_weiss_temperature_K": -1530, "model_keeps_the_order": true, "magnon_bandwidth_meV": 286, "fastest_magnon_speed_km_per_s": 96, "mean_spins_with_what_they_induce_μB": {"Fe": 3.71}, "chief_couplings": [{"pair": "Fe–Fe", "distance_Å": 2.65, "neighbours": 1, "spins": "parallel", "J_meV": 59.5}, {"pair": "Fe–Fe", "distance_Å": 2.75, "neighbours": 2, "spins": "opposed", "J_meV": -179.8}, {"pair": "Fe–Fe", "distance_Å": 3.82, "neighbours": 2, "spins": "opposed", "J_meV": -41.0}, {"pair": "Fe–Fe", "distance_Å": 5.5, "neighbours": 2, "spins": "parallel", "J_meV": -7.9}, {"pair": "Fe–Fe", "distance_Å": 7.92, "neighbours": 4, "spins": "half opposed", "J_meV": -0.35}, {"pair": "Fe–Fe", "distance_Å": 7.92, "neighbours": 4, "spins": "half opposed", "J_meV": 0.03}]}, "structure": {"cell": {"a": 9.443, "b": 11.457, "c": 5.501}, "sites": [["Cs", "4c", 0, 0.1656, 0.25], ["Fe", "8e", 0.3594, 0, 0], ["S", "4c", 0, 0.614, 0.25], ["S", "8g", 0.2325, 0.8918, 0.25]], "relaxed_in": "r²SCAN+rVV10", "starting_structure": "a measured one from the Crystallography Open Database"}, "ground_state": {"method": "r²SCAN+rVV10", "program": "dft", "energy_above_hull_meV_per_atom": 0, "magnetic_order": "antiferromagnetic"}, "notes_on_the_results": {"notes": ["In this calculation it is an insulator.", "All of one atom's couplings add up to: Fe +494 meV. In such a sum each counts as positive where it favours this order. The model fades them out between 7 and 14 Å, and each sum is of the faded ones, though the chief couplings are given whole. In the model, parallel spins lie 444 meV per spin above this order, with the structure held.", "In the model this order is stable against every small turn, so no spiral, canting or other order lies lower.", "In a classical Monte Carlo (UppASD) it orders at 198 K, against 1910 K in mean field. Its couplings of over a twentieth of the strongest join the spins only into chains. The Monte Carlo's figure then rests on what little holds the order together, and on the shape of the sample that was simulated, so it isn't given as a value. Whether and where the real crystal orders would also depend on quantum fluctuations and on the anisotropy, which is left out.", "The magnons are from linear spin-wave theory without anisotropy. The long waves' speed in the slowest direction couldn't be settled."]}, "run_times": {"this_property": ["r²SCAN single point (24 atoms, 32 k-points, spin-polarised, light settings): 12 s on 16 vCPUs (AMD EPYC).", "r²SCAN single point with exchange couplings (24 atoms, 32 k-points, spin-polarised): 6.6 min on 16 vCPUs (AMD EPYC).", "UppASD, classical Heisenberg Monte Carlo temperature scan with the model's ground state and spin waves (8 spins and 604 couplings per cell, supercells of some thousands of spins): 22 s on 16 vCPUs (Intel Xeon).", "Together these used 1.9 vCPU-hours."]}}